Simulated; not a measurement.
{"formula": "Sc3HfSi8", "space_group": "Pmm2", "property": "electric field gradients and quadrupole couplings", "method": {"name": "r²SCAN", "program": "dft", "known_error": "In our tests on 74 crystals, 83 quadrupole couplings of various elements lay typically 10% from the measured ones, and within 25% four times in five, though small ones can be far off."}, "notes": ["The gradients are for atoms at rest. Vzz is the tensor's principal value of largest size. A coupling is the size of eQVzz/h, for the isotope's tabulated quadrupole moment Q (Stone, IAEA, INDC(NDS)-0833, 2021). A site's number counts its element's sites in the structure's order.", "Spin–orbit coupling is left out, which can move the gradients at and beside Hf. In our tests it moved some heavy elements' by next to nothing, and Bi's in Bi₂Se₃ by over half."], "structure": {"cell": {"a": 3.659, "b": 3.71, "c": 14.714}, "sites": [["Sc", "1a", 0, 0, 0], ["Sc", "1b", 0, 0.5, 0.4956], ["Sc", "1c", 0.5, 0, 0.7899], ["Hf", "1d", 0.5, 0.5, 0.2904], ["Si", "1a", 0, 0, 0.3424], ["Si", "1a", 0, 0, 0.6432], ["Si", "1b", 0, 0.5, 0.146], ["Si", "1b", 0, 0.5, 0.8443], ["Si", "1c", 0.5, 0, 0.1469], ["Si", "1c", 0.5, 0, 0.4462], ["Si", "1d", 0.5, 0.5, 0.6426], ["Si", "1d", 0.5, 0.5, 0.9441]], "relaxed_in": "r²SCAN", "starting_structure": "a calculated one from the Materials Project"}, "values": {"sites": {"Sc1": {"Vzz_1e21_V_per_m2": -0.49, "asymmetry": 0.23, "Vzz_axis": "along a", "isotope": "45Sc", "quadrupole_coupling_size_MHz": 2.61, "highest_NQR_line_MHz": 0.555}, "Sc2": {"Vzz_1e21_V_per_m2": -0.49, "asymmetry": 0.62, "Vzz_axis": "along a", "isotope": "45Sc", "quadrupole_coupling_size_MHz": 2.62, "highest_NQR_line_MHz": 0.539}, "Sc3": {"Vzz_1e21_V_per_m2": -0.67, "asymmetry": 0.22, "Vzz_axis": "along a", "isotope": "45Sc", "quadrupole_coupling_size_MHz": 3.58, "highest_NQR_line_MHz": 0.764}, "Hf": {"Vzz_1e21_V_per_m2": 2.78, "asymmetry": 0.58, "isotope": "177Hf", "quadrupole_coupling_size_MHz": 227, "highest_NQR_line_MHz": 46.9}, "Si1": {"Vzz_1e21_V_per_m2": 3.29, "asymmetry": 0.76}, "Si2": {"Vzz_1e21_V_per_m2": -3.69, "asymmetry": 0.08}, "Si3": {"Vzz_1e21_V_per_m2": -4.24, "asymmetry": 0.21}, "Si4": {"Vzz_1e21_V_per_m2": 3.2, "asymmetry": 0.62}, "Si5": {"Vzz_1e21_V_per_m2": -4.05, "asymmetry": 0.07}, "Si6": {"Vzz_1e21_V_per_m2": 3.54, "asymmetry": 0.67}, "Si7": {"Vzz_1e21_V_per_m2": -3.54, "asymmetry": 0.08}, "Si8": {"Vzz_1e21_V_per_m2": 3.1, "asymmetry": 0.68}}}, "ground_state": {"method": "r²SCAN", "program": "dft", "energy_above_hull_meV_per_atom": 48, "magnetic_order": "none"}, "notes_on_the_results": {"notes": ["At Hf, Si1, Si2, Si3, Si4, Si5, Si6, Si7 and Si8, a coarser mesh of k-points may change the gradient by up to a quarter, or by 0.04 × 10²¹ V/m² where it is small."]}, "run_times": {"this_property": ["r²SCAN single point with electric field gradients, 2 runs (12 atoms): 12 s (462 k-points) and 15 s (864 k-points) on 16 vCPUs (AMD EPYC)."]}}